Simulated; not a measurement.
{"formula": "YbY2Se4", "space_group": "Pnma", "property": "orbital make-up of the electronic states", "method": {"name": "r²SCAN+rVV10, with Löwdin's projections of the states", "program": "our DFT code", "known_error": "In our tests on 61 crystals, our DFT code and VASP agreed within 0.05 eV on a centre and 1 point on a share nine times in ten, but another choice of orbitals often changes a share by 10 to 60% of itself, and typically moves a centre by 0.1 eV, or by 0.3 for an early metal's d and 0.7 for a metal's p."}, "notes": ["Our DFT code projects the states on free atoms' orbitals, made orthogonal by Löwdin's method, and our own script averages over energy, so counts and shares are approximate.", "A shell's centre is the mean energy of the middle 80% of its filled states, over all its element's atoms, and its marks are the means around their 10% and 90% points. Its count includes its share of the bonds, so a formally empty shell has one too.", "Energies are from the Fermi level, and states are counted down to −12 eV, or −17 for Yb 5d, Y 4d and Se 4p. A shell may have gaps between its marks, so its centre is a mean and needn't be a level. Weight in a distant band can pull a mark far out, and the centre too.", "Densities of states are of both spins, and are converged to about 5%, except beside narrow peaks and in dips. Those at the Fermi level are averaged over about 0.1 eV, so beside a steep edge they take in its tail.", "Most metals' empty p shells aren't projected on, so their neighbours' counts and shares take in part of that weight.", "The d shells of Yb and Y are wide enough to take in part of the neighbours' states, so their weight in the filled states and at the Fermi level can be too high.", "These states are calculated without spin–orbit coupling, which would split Se 4p and Yb 4f.", "The remaining notes are on the crystal's structure and ground state.", "r²SCAN binds trivalent Yb too weakly, by about 0.6 eV for each Yb atom beyond its usual error, and divalent YbCl₂ by 0.4, in our tests against measurement."], "caution": "Some of these results are doubtful; see the notes after them.", "values": {"filled_shells": {"Yb 5d": {"electrons_per_atom": 1.6, "centre_eV": null, "lower_mark_eV": null, "upper_mark_eV": -2.6}, "Yb 4f": {"electrons_per_atom": 13.8, "centre_eV": -0.09, "lower_mark_eV": -0.1, "upper_mark_eV": 0.0}, "Y 4d": {"electrons_per_atom": 1.8, "centre_eV": null, "lower_mark_eV": null, "upper_mark_eV": -2.4}, "Se 4p": {"electrons_per_atom": 4.7, "centre_eV": -3.72, "lower_mark_eV": -5.1, "upper_mark_eV": -2.5}}, "states_at_the_fermi_level_per_eV_per_atom": 0.38, "mean_states_per_eV_per_atom_in_ranges_from_the_fermi_level": {"−1.5 to 0 eV": 1.33, "−0.3 to 0 eV": 6.67, "0 to 0.3 eV": 0.06, "0 to 1.5 eV": 0.36}, "shares_at_the_fermi_level_percent": {"Yb 4f": 98, "Y 4d": 1, "Se 4p": 1}, "states_at_the_fermi_level_per_eV_per_atom_of_its_element": {"Yb 5d": 0.007, "Yb 4f": 2.62, "Y 4d": 0.011, "Se 4p": 0.005}}, "structure": {"cell": {"a": 13.396, "b": 4.008, "c": 13.605}, "sites": [["Yb", "4c", 0.1302, 0.25, 0.0844], ["Y", "4c", 0.3528, 0.25, 0.2997], ["Y", "4c", 0.3912, 0.25, 0.9204], ["Se", "4c", 0.0274, 0.25, 0.8867], ["Se", "4c", 0.246, 0.25, 0.4805], ["Se", "4c", 0.2856, 0.25, 0.736], ["Se", "4c", 0.466, 0.25, 0.1205]], "relaxed_in": "r²SCAN+rVV10", "starting_structure": "a calculated one from the Materials Project"}, "ground_state": {"method": "r²SCAN+rVV10", "program": "our DFT code", "energy_above_hull_meV_per_atom": 0, "magnetic_order": "none"}, "notes_on_the_results": {"notes": ["Part of Yb 5d lies far down, among the s bands, which pull its lower mark down to −13.8 eV, and can pull its centre too, which comes out at −6.23 eV, so neither is given as a value.", "Part of Y 4d lies far down, among the s bands, which pull its lower mark down to −12.1 eV, and can pull its centre too, which comes out at −4.58 eV, so neither is given as a value.", "Averaged over about 0.1 eV, the curve that gives the ranges' means has 5.607 at its own Fermi level, so the figures at the Fermi level depend much on how the states are smeared and sampled.", "Within 1.5 eV of the Fermi level the density of states, per eV and atom and averaged over about 0.1 eV, is highest (9.67) at −0.10 eV. It stays above half of that from −0.18 to +0.03 eV. Unaveraged, it is under 0.002, as in a gap or a very light band, from about −1.67 to −0.32 eV.", "The remaining notes are on the crystal's structure and ground state.", "Learned potentials relaxed some other structures of this formula and put them higher, and DFT didn't calculate them, so one may still be lower.", "r²SCAN puts ytterbium's filled 4f states too high, which often closes a gap. In that functional the crystal's electrons nearly fill whole bands, so the real one may well be a semiconductor."]}, "run_times": {"this_property": ["Our DFT code, r²SCAN+rVV10 single point with density of states (28 atoms, 81 k-points, 400-point k-mesh for the density of states): 3.2 min on 16 vCPUs (AMD EPYC)."]}}